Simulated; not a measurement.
{"material": "amorphous Al₀.₉Hf₀.₁O₁.₁₃N₀.₂₈ on GaN", "family": "amorphous insulators on GaN and silicon carbide", "design": {"channel": "GaN", "host": "Al", "guest": "Hf", "share": 0.1, "nitrogen": 0.2}, "what": "band alignment of amorphous Al₀.₉Hf₀.₁O₁.₁₃N₀.₂₈ on GaN(0001)", "method": "The line-up is the mean of 10 stacks in r²SCAN, and the insulator's edges are the median of 6 vibrating cells in dielectric-dependent PBE0. All were quenched with the learned potential PET-MAD. The channel's edges are HSE06's, with spin–orbit coupling. The code is our DFT code, but for the channel's lattice and spin–orbit shift and the permittivity, which are VASP's. The interfaces are abrupt, with no interlayer. A stack has a gap if r²SCAN gives it over 0.3 eV at its one k-point. The others are averaged in, and the barriers are unsound if they are the majority. VASP is version 6.6.1, in our patched build r9 for the channel, and our patched build r10 for the permittivity. Stacks and cells of the glass are tested by their structures, with limits of our own, and those that fail are left out of the means. A stack fails if no chain of bonds leads through its insulator, if it holds a molecule of N₂, or if it partly crystallised. A cell of the glass fails for either of the last two reasons, and also counts as partly crystallised if neighbouring cations' bond-order vectors q₆ overlap by over 0.5 on average. One with a bond between two anions is also run in r²SCAN on 2×2×2 k-points, and fails unless it has a gap of at least 0.5 eV there. Any that fail several tests are counted under only one. The method's own check against measurements was made without these tests. PET-MAD gives forces in two ways, as the gradient of its energy and by a quicker direct prediction, which needn't agree with it. The glass alone was quenched with the gradient. The stacks, and the glasses in the method's own check against measurements, were quenched with the direct forces. On average, the middles of the stacks' films are 91% as dense as the glass. The optical permittivity is from r²SCAN in VASP.", "check_against_measurements": {"summary": "Barriers for holes were compared with 18 photoemission values from three groups, mostly of simple oxides on GaN. A change of insulator within one group's values was 0.63 eV off, against 1.03 eV for predicting no change, but among the metal oxides alone it was hardly better than predicting no change. Barriers for electrons failed the same check (1.6 eV off, no better than no change), and oxynitrides, the interface's own dipole and the other properties are unchecked.", "properties": {"barrier for holes": {"bar": "missed, with an error in a change of 0.63 eV, where 0.5 was allowed and predicting no change gives 1.03", "least_change_taken_as_resolved": "0.65 eV"}}, "failed": {"barrier for electrons": "an error in a change of 1.63 eV, against a bar of 0.50 and 1.60 for predicting no change"}}, "known_limit": "Against 12 measured cases on GaN and SiC, ten of this method's conduction edges were within about 0.8 eV, as often high as low. MgO's was about 3 eV too low, and that of an oxide of Al and Ti 1.5 eV too high. So a change in the barrier for electrons between insulators was no better than predicting none.", "caveats": ["By our own rule, a cell is partly crystallised if its cations' strongest Bragg peak is over half a perfect crystal's. Glassy ones have 0.15 to 0.4 of it, and some lie between.", "The hybrid's gaps of these glasses can miss those of real films by about 2 eV either way. Silica's is 9.9 eV against a measured 8.9 (Afanas'ev and Stesmans, 2000), and MgO's barriers on GaN are 2.3 eV for holes and 0.1 for electrons, against a measured 1.2 and 2.8 (Supardan and colleagues, 2019)."], "against_photoemission": "This very pair wasn't compared. In the check's Al₂O₃ on GaN, the insulator's conduction edge over the channel's valence edge is 0.13 eV above the median of 3 series of measurements (whose values span 0.8 eV), and the barrier for holes is within 0.1 eV of the median of 2 series of measurements (whose values span 0.8 eV). Nitrogen moves the valence edge, and this design may miss by another amount.", "percent_of_stacks_with_a_gap": 100.0, "channel_gap_ev": 3.154, "values": {"electron_barrier_ev": 1.998, "hole_barrier_ev": 0.67, "insulator_gap_ev": 5.822, "density_g_cm3": 3.823, "optical_permittivity": 3.201}, "standard_errors_of_sampling": {"electron_barrier_ev": 0.097, "hole_barrier_ev": 0.125, "insulator_gap_ev": 0.122, "density_g_cm3": 0.035, "optical_permittivity": 0.025}, "tests_of_the_structures": {"stacks": {"calculated": 10, "passed": 10}, "cells_of_the_glass": {"calculated": 6, "passed": 6}}, "definitions": "The barrier for holes is the channel's valence edge less the insulator's, and that for electrons is the insulator's conduction edge less the channel's. By our own rule, the glass's valence edge passes over one filled level for every 20 anions, which in oxides usually puts it 0.2 to 0.7 eV under the highest, and with nitrogen can put it further. Its conduction edge passes over up to as many empty levels that are spread over fewer than ten atoms.", "run_times": ["r²SCAN and HSE06 on the channel's crystal in our DFT code (4 atoms): 11 s on 16 vCPUs (Intel Xeon).", "melt and quench of the insulator on the channel with PET-MAD, 10 runs (306 atoms): 625 to 2,075 s each on 16 vCPUs (AMD EPYC, Intel Xeon).", "r²SCAN relaxation of the stack in our DFT code, 10 runs (396 atoms): 451 to 1,004 s each on 16 vCPUs (Intel Xeon).", "melt, quench and vibrations of the glass with PET-MAD, on its energy's gradient, 6 runs (123 atoms): 5,003 to 5,101 s each on 4 vCPUs (AMD EPYC).", "r²SCAN relaxation of the glass in our DFT code, 6 runs (123 atoms): 143 to 293 s each on 16 vCPUs (AMD EPYC).", "levels of the glass in our DFT code, once with HSE06 and twice with dielectric-dependent PBE0, 6 runs (123 atoms): 198 to 424 s each on 16 vCPUs (AMD EPYC, Intel Xeon)."]}